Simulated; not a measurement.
{"formula": "CaY7", "space_group": "Fm-3m", "property": "relaxed structure and formation energy", "method": {"name": "r²SCAN", "program": "dft", "known_error": "On alloys and other crystals with few anions or none in our tests, it missed measured formation enthalpies by 0.05 eV per atom and volumes by 1.5% on average. Its competing phases and elements may have used any of our builds. Put on one zero, their energies agreed within 0.13 meV per atom in nine of ten, but about one magnetic run in fifty ended in another state."}, "notes": ["A learned potential took the relaxation's first steps, and DFT finished it. No distortion of lower symmetry was looked for, except any that an order of spins or orbitals brings, so the crystal may be unstable against one.", "The hull is built from a list of measured and predicted phases of these elements, in the same method. Most of those were relaxed by a learned potential and then loosely by DFT, which in a few left the potential's cell as it was.", "In our tests the cohesive energies of 22 transition metals missed by 0.4 eV per atom on average, and a compound carries its elements' errors in proportion.", "The states at the Fermi level are averaged over about 0.1 eV.", "A label such as Y1 counts that element's sites, in the structure's order.", "The formation energy is relative to fcc Ca and hcp Y (ferromagnetic in r²SCAN, unlike the real metal; the moments lower that metal by about 40 meV per Y atom).", "Our list of phases has no other structure of this formula, so none was compared.", "r²SCAN can give a metal moments that are too large, or that the real one lacks, and can choose the wrong order."], "caution": "Some of these results are doubtful; see the notes after them.", "structure": {"cell": {"a": 10.357}, "sites": [["Ca", "4a", 0, 0, 0], ["Y", "4b", 0.5, 0.5, 0.5], ["Y", "24d", 0, 0.25, 0.25]], "relaxed_in": "r²SCAN", "before_relaxation": {"source": "a calculated one from the Alexandria database", "space_group": "Fm-3m", "cell": {"a": 10.191}, "sites": [["Ca", "4a", 0, 0, 0], ["Y", "4b", 0.5, 0.5, 0.5], ["Y", "24d", 0, 0.25, 0.25]]}}, "values": {"formation_energy_eV_per_atom": 0.097, "energy_above_hull_meV_per_atom": 97, "cohesive_energy_eV_per_atom": 3.77, "band_gap_eV": 0.0, "states_at_fermi_level_per_eV_per_atom": 1.0, "unenhanced_sommerfeld_coefficient_mJ_per_K2_per_mol_of_atoms": 2.36, "density_g_per_cm3": 3.96, "volume_Å3_per_atom": 34.72, "magnetic_order": "antiferromagnetic", "kind_of_order_is_decided_in_this_method": true, "net_moment_μB_per_formula_unit": 0.0, "dimensions_of_bonding": 3, "is_polar": false, "nearest_neighbours_Å": {"Ca–Y": 3.66, "Y–Y": 3.66}, "neighbours": {"Ca": "12 Y at 3.66 Å [cuboctahedron]", "Y1": "12 Y at 3.66 Å [cuboctahedron]", "Y2": "2 Ca at 3.66 Å and 10 Y at 3.66 Å [cuboctahedron]"}, "lowest_mixture_of_other_formulas": [{"formula": "Y", "share_of_atoms": 0.875}, {"formula": "Ca", "share_of_atoms": 0.125}], "energy_above_that_mixture_meV_per_atom": 97}, "notes_on_the_results": {"notes": ["In its magnetic order, a distortion strains the crystal by up to 1.1%, which is averaged out in the structure that is given."]}, "run_times": {"relaxation_and_ground_state": ["The learned potential PET-MAD, first guess at the structure, which DFT may not use (8 atoms): 17 s on 4 vCPUs (AMD EPYC).", "r²SCAN single point, 9 runs (8 atoms): from 4 s (6×6×6 k-mesh, light settings) to 52 s (6×6×6 k-mesh, spin-polarised, light settings) on 4 vCPUs, summing to 4.5 min.", "r²SCAN single point, 10 runs (spin-polarised): from 10 s to 65 s (both of those: 16 atoms, 108 k-points, light settings) on 16 vCPUs, summing to 4.5 min.", "r²SCAN relaxation (8 atoms, 5×5×5 k-mesh, spin-polarised, 6 steps): 30 s on 4 vCPUs (Intel Xeon).", "r²SCAN relaxation, 4 runs (spin-polarised): from 12 s (8 atoms, 7×7×7 k-mesh, 3 steps) to 33 s (16 atoms, 64 k-points, 5 steps) on 16 vCPUs, summing to 74 s.", "r²SCAN single point with band energies (16 atoms, 256 k-points, bands at 48 k-points, spin-polarised): 44 s on 16 vCPUs (AMD EPYC).", "Together these used 2.1 vCPU-hours."]}}